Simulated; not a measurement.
{"formula": "MgAl2O4", "space_group": "Fd-3m", "property": "the electronic and static permittivities, Born charges and optical vibrations at Γ", "method": {"name": "the dielectric response, starting from the crystal as relaxed in r²SCAN+D3", "program": "our DFT code", "run_in": "r²SCAN+D3", "as_run": ["Our DFT code calculated the response to a field and the vibrations at Γ by perturbation theory in r²SCAN+D3, for the relaxed crystal."], "by_quantity": ["birefringence: r²SCAN+D3, of the electrons alone, at long wavelengths; in size", "refractive index: r²SCAN+D3, of the electrons alone, at long wavelengths"], "in_general": "Perturbation theory gives the electronic permittivity and, except in most magnets, the Born charges. Where it can't take the ground state's functional, another stands in. Harmonic vibrations give the ions' part. Against measurements, r²SCAN's electronic permittivity was typically 5% off (HSE06's 2%), at worst 31% high or 66% low, and the top frequency 3%. Across 120 crystals, r²SCAN's static permittivity was typically 4% off below 20, and 21% above. Our DFT code gives the electrons' response and force constants. A repeat uses VASP. Our own scripts take slopes where runs give only forces or Berry phases, impose symmetry and sum rules, find the modes, and apply Gonze and Lee's formulas."}, "notes": ["Our DFT code calculated the response to a field and the vibrations at Γ by perturbation theory in r²SCAN+D3, for the relaxed crystal."], "structure": {"origin_choice": 2, "cell": {"a": 8.059}, "sites": [["Mg", "8a", 0.125, 0.125, 0.125], ["Al", "16d", 0.5, 0.5, 0.5], ["O", "32e", 0.2635, 0.2635, 0.2635]], "relaxed_in": "r²SCAN+D3", "starting_structure": "a measured one from the Crystallography Open Database"}, "values": {"electronic_permittivity": 2.9, "static_permittivity": 7.8, "refractive_index": 1.702, "birefringence": 0, "lowest_optical_vibration_at_Γ_in_cm⁻¹": 266, "highest_vibration_at_Γ_without_the_longitudinal_shift_in_cm⁻¹": 778, "highest_vibration_at_Γ_with_the_longitudinal_shift_in_cm⁻¹": 863}, "notes_on_the_results": {"notes": ["Electronic permittivity ε∞, with the ions held: 2.90. Well below the gap and above the vibrations, the mean gives a refractive index of 1.702.", "Born charges in e, as means over directions: Mg +2.03, Al +2.79 (principal values +2.52, +2.52 and +3.34), O −1.90.", "Static permittivity, with the ions free and the cell held: 7.79. Of the 4.89 that the ions add to the mean, 4.01 comes from the vibration at 486 cm⁻¹ (kinetic energy 52% Al and 43% O) and 0.56 from that at 685 cm⁻¹ (62% O and 35% Al). The lowest vibration that adds 0.1 or more is at 311 cm⁻¹ (51% Mg, 26% Al and 23% O), and adds 0.29. The polar vibrations' mean frequency, weighted by what each adds and taken over inverse squares, is 480 cm⁻¹.", "Optical vibrations at Γ, without the longitudinal shift, in cm⁻¹: 266 (×3), 311* (×3), 317 (×3), 350 (×3), 401 (×2), 414 (×2), 467 (×3), 486* (×3), 568 (×3), 589* (×3), 610 (×2), 669, 679 (×3), 685* (×3), 762, 778. Those marked * are infrared-active. The lowest one's kinetic energy is 79% Al and 21% O, and the highest one's 100% O. With the field that a long polar wave brings, the highest frequency in any direction is 863 cm⁻¹, and that vibration's kinetic energy is 56% O and 36% Al."]}, "run_times": {"this_calculation": ["Our DFT code, r²SCAN+D3 DFPT Γ-point phonons, permittivity and Born charges with their ground state (14 atoms, 4×4×4 k-mesh, 4×4×4 k-mesh for the field's response in a reduced basis): 2.0 min on 4 vCPUs (Intel Xeon)."]}}